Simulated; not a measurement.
{"material": "amorphous Si₀.₇Ca₀.₃O₁.₀₃N₀.₄₄ on GaN", "family": "amorphous insulators on GaN and silicon carbide", "design": {"channel": "GaN", "host": "Si", "guest": "Ca", "share": 0.3, "nitrogen": 0.3}, "what": "one cell of amorphous Si₀.₇Ca₀.₃O₁.₀₃N₀.₄₄", "formula": "Ca15N22O52Si35", "method": "Quenched from the melt with the learned potential PET-MAD, which also gave the vibrations, and relaxed with its cell in r²SCAN (our DFT code). The gap with vibrations is from one snapshot, so its difference from the gap at rest is noisy. A gap is at Γ. It passes over one filled level for every 20 anions, and up to as many empty ones that are spread over fewer than ten atoms. The optical permittivity is from r²SCAN in VASP.", "check_against_measurements": {"summary": "Barriers for holes were compared with 18 photoemission values from three groups, mostly of simple oxides on GaN. A change of insulator within one group's values was 0.63 eV off, against 1.03 eV for predicting no change, but among the metal oxides alone it was hardly better than predicting no change. Barriers for electrons failed the same check (1.6 eV off, no better than no change), and oxynitrides, the interface's own dipole and the other properties are unchecked.", "properties": {"barrier for holes": {"bar": "missed, with an error in a change of 0.63 eV, where 0.5 was allowed and predicting no change gives 1.03", "least_change_taken_as_resolved": "0.65 eV"}}, "failed": {"barrier for electrons": "an error in a change of 1.63 eV, against a bar of 0.50 and 1.60 for predicting no change"}}, "known_limit": "Against 12 measured cases on GaN and SiC, ten of this method's conduction edges were within about 0.8 eV, as often high as low. MgO's was about 3 eV too low, and that of an oxide of Al and Ti 1.5 eV too high. So a change in the barrier for electrons between insulators was no better than predicting none.", "caveats": ["By our own rule, a cell is partly crystallised if its cations' strongest Bragg peak is over half a perfect crystal's. Glassy ones have 0.15 to 0.4 of it, and some lie between.", "The hybrid's gaps of these glasses can miss those of real films by about 2 eV either way. Silica's is 9.9 eV against a measured 8.9 (Afanas'ev and Stesmans, 2000), and MgO's barriers on GaN are 2.3 eV for holes and 0.1 for electrons, against a measured 1.2 and 2.8 (Supardan and colleagues, 2019)."], "quench_ps": 13.8, "partly_crystallised": false, "density_g_cm3": 2.653, "optical_permittivity_zz": 2.825, "gap_ev": {"r2scan": 4.073, "hse06": 4.971, "dielectric_dependent_pbe0": 6.62, "dielectric_dependent_pbe0_with_vibrations": 6.681}, "cations": {"Ca": {"anions_around": 5.733, "median_bond_angstrom": 2.425}, "Si": {"anions_around": 4.0, "median_bond_angstrom": 1.669}}, "largest_force_left_ev_angstrom": 0.05, "structure_from_learned_potential": {"lattice_angstrom": [[11.912, 0.0, 0.0], [0.0, 11.912, 0.0], [0.0, 0.0, 11.912]], "sites_fractional": [["O", 0.0309, 0.8178, 0.3691], ["Si", 0.1496, 0.4955, 0.4274], ["N", 0.7086, 0.1683, 0.1628], ["Si", 0.4184, 0.5878, 0.6587], ["Si", 0.2585, 0.0315, 0.6238], ["Si", 0.872, 0.089, 0.476], ["Ca", 0.6686, 0.6473, 0.3107], ["O", 0.9327, 0.462, 0.2636], ["O", 0.8134, 0.1762, 0.9879], ["O", 0.0276, 0.5794, 0.7511], ["Si", 0.4589, 0.1959, 0.4036], ["Si", 0.4149, 0.4397, 0.4564], ["Si", 0.3637, 0.2584, 0.1829], ["Si", 0.0477, 0.643, 0.0108], ["O", 0.7508, 0.5226, 0.7351], ["O", 0.0213, 0.3514, 0.8972], ["Ca", 0.6218, 0.9717, 0.7977], ["O", 0.4654, 0.5009, 0.5652], ["Ca", 0.9584, 0.6589, 0.2797], ["O", 0.8148, 0.7758, 0.3693], ["O", 0.3841, 0.2161, 0.0522], ["Si", 0.4936, 0.3032, 0.0325], ["Ca", 0.9527, 0.9815, 0.6968], ["Si", 0.9094, 0.0994, 0.2825], ["Ca", 0.1704, 0.4617, 0.8492], ["Si", 0.4216, 0.5671, 0.2402], ["Si", 0.4466, 0.8046, 0.2196], ["Si", 0.0249, 0.5, 0.6365], ["O", 0.9041, 0.4933, 0.5704], ["O", 0.7119, 0.5853, 0.5188], ["O", 0.4074, 0.3004, 0.4794], ["O", 0.0727, 0.0139, 0.9445], ["Si", 0.7751, 0.2462, 0.6658], ["N", 0.4952, 0.3303, 0.172], ["O", 0.2845, 0.5708, 0.6785], ["O", 0.3112, 0.1521, 0.6711], ["O", 0.5814, 0.7937, 0.22], ["Ca", 0.9721, 0.8862, 0.023], ["N", 0.3009, 0.7264, 0.5135], ["N", 0.4825, 0.4736, 0.3376], ["N", 0.1109, 0.5728, 0.5444], ["O", 0.7098, 0.5614, 0.9586], ["Si", 0.4209, 0.539, 0.0437], ["Si", 0.4454, 0.4138, 0.8214], ["Si", 0.8029, 0.639, 0.019], ["Si", 0.8306, 0.2342, 0.1102], ["N", 0.6031, 0.2448, 0.9606], ["Si", 0.6685, 0.141, 0.3005], ["O", 0.4033, 0.8316, 0.0868], ["O", 0.9919, 0.1246, 0.393], ["O", 0.4673, 0.1511, 0.8171], ["N", 0.584, 0.2445, 0.3577], ["O", 0.9397, 0.1836, 0.18], ["O", 0.0459, 0.1604, 0.7733], ["O", 0.3305, 0.509, 0.1479], ["Si", 0.2469, 0.8621, 0.7497], ["O", 0.5263, 0.8038, 0.9066], ["Si", 0.7659, 0.4972, 0.6057], ["Si", 0.3402, 0.2008, 0.7972], ["Si", 0.2107, 0.6648, 0.6012], ["O", 0.7439, 0.3554, 0.5825], ["N", 0.4514, 0.4248, 0.9646], ["O", 0.2826, 0.4646, 0.4529], ["O", 0.8179, 0.9596, 0.8299], ["O", 0.4126, 0.9177, 0.2964], ["O", 0.6096, 0.0187, 0.3233], ["Ca", 0.2124, 0.7612, 0.3448], ["O", 0.0365, 0.7238, 0.1185], ["O", 0.4664, 0.5417, 0.7777], ["O", 0.2444, 0.1504, 0.8796], ["N", 0.1697, 0.9861, 0.7373], ["O", 0.0958, 0.3695, 0.4208], ["O", 0.458, 0.0747, 0.4629], ["Si", 0.8127, 0.4718, 0.195], ["O", 0.907, 0.9652, 0.2599], ["N", 0.3412, 0.9103, 0.6457], ["N", 0.9258, 0.7892, 0.7397], ["Si", 0.8149, 0.8229, 0.8227], ["Ca", 0.8821, 0.361, 0.4158], ["O", 0.1388, 0.5737, 0.3182], ["N", 0.524, 0.8571, 0.4899], ["Ca", 0.6253, 0.6476, 0.8189], ["O", 0.8608, 0.166, 0.5864], ["O", 0.0695, 0.7322, 0.9073], ["N", 0.7975, 0.1443, 0.3637], ["O", 0.5184, 0.5744, 0.1363], ["Si", 0.403, 0.782, 0.957], ["Si", 0.5848, 0.2269, 0.8142], ["Ca", 0.8292, 0.4296, 0.8944], ["O", 0.3808, 0.6443, 0.9673], ["Si", 0.5035, 0.9594, 0.3949], ["Ca", 0.1728, 0.1901, 0.3604], ["Ca", 0.237, 0.3168, 0.601], ["Ca", 0.7208, 0.7828, 0.5502], ["N", 0.798, 0.6105, 0.1601], ["N", 0.7096, 0.4262, 0.2799], ["N", 0.8028, 0.7732, 0.9624], ["Si", 0.1336, 0.0769, 0.8461], ["Ca", 0.6405, 0.8487, 0.0552], ["O", 0.4701, 0.7135, 0.6549], ["N", 0.8761, 0.9525, 0.499], ["Si", 0.0383, 0.7182, 0.7728], ["N", 0.3298, 0.3425, 0.7829], ["N", 0.1607, 0.754, 0.7034], ["O", 0.7018, 0.8015, 0.7424], ["O", 0.927, 0.5808, 0.9802], ["O", 0.8677, 0.2952, 0.7555], ["Ca", 0.1336, 0.448, 0.1719], ["Si", 0.4105, 0.8075, 0.563], ["O", 0.1396, 0.5459, 0.0137], ["O", 0.5572, 0.3531, 0.7734], ["O", 0.2368, 0.2977, 0.2049], ["Si", 0.6804, 0.1388, 0.0206], ["O", 0.2062, 0.0757, 0.5083], ["O", 0.6374, 0.019, 0.986], ["Si", 0.5808, 0.373, 0.2807], ["Si", 0.9093, 0.8743, 0.3809], ["Si", 0.0055, 0.2931, 0.7776], ["O", 0.3062, 0.833, 0.8717], ["N", 0.0723, 0.3735, 0.6796], ["O", 0.3737, 0.1761, 0.2958], ["O", 0.8329, 0.3696, 0.0949], ["N", 0.3818, 0.6936, 0.2768], ["N", 0.6792, 0.1683, 0.7311]]}, "structure_after_r2scan": {"lattice_angstrom": [[11.977, -0.089, 0.145], [-0.089, 11.662, 0.27], [0.145, 0.27, 12.216]], "sites_fractional": [["O", 0.0306, 0.8249, 0.3653], ["Si", 0.146, 0.5033, 0.4296], ["N", 0.7109, 0.1717, 0.1676], ["Si", 0.4207, 0.5812, 0.6543], ["Si", 0.2649, 0.0346, 0.6295], ["Si", 0.864, 0.0905, 0.4773], ["Ca", 0.6695, 0.6529, 0.3123], ["O", 0.925, 0.4755, 0.2614], ["O", 0.816, 0.1907, 0.9952], ["O", 0.0286, 0.5706, 0.7517], ["Si", 0.4534, 0.1951, 0.4029], ["Si", 0.4105, 0.4419, 0.4512], ["Si", 0.358, 0.262, 0.1888], ["Si", 0.0428, 0.6375, 0.0041], ["O", 0.7518, 0.5184, 0.7374], ["O", 0.0165, 0.3402, 0.8923], ["Ca", 0.6379, 0.9686, 0.8097], ["O", 0.4613, 0.4966, 0.5592], ["Ca", 0.9579, 0.6709, 0.27], ["O", 0.8157, 0.7765, 0.367], ["O", 0.3788, 0.2157, 0.0643], ["Si", 0.4924, 0.3003, 0.0393], ["Ca", 0.9666, 0.9791, 0.6822], ["Si", 0.9074, 0.1111, 0.2882], ["Ca", 0.1667, 0.452, 0.8552], ["Si", 0.4176, 0.5722, 0.2335], ["Si", 0.4453, 0.8101, 0.2142], ["Si", 0.0271, 0.4965, 0.6385], ["O", 0.9066, 0.4909, 0.5773], ["O", 0.716, 0.5831, 0.5226], ["O", 0.4042, 0.2991, 0.4777], ["O", 0.0737, 0.0039, 0.9461], ["Si", 0.7747, 0.2402, 0.6719], ["N", 0.4923, 0.3334, 0.173], ["O", 0.2868, 0.559, 0.6713], ["O", 0.3234, 0.1514, 0.6787], ["O", 0.5787, 0.7964, 0.2205], ["Ca", 0.9561, 0.8807, 0.0042], ["N", 0.3018, 0.7299, 0.5113], ["N", 0.4775, 0.4784, 0.3321], ["N", 0.1125, 0.5753, 0.5463], ["O", 0.7082, 0.5487, 0.9579], ["Si", 0.4211, 0.5391, 0.0426], ["Si", 0.4465, 0.4119, 0.8281], ["Si", 0.7999, 0.6326, 0.0089], ["Si", 0.8305, 0.2442, 0.1151], ["N", 0.5995, 0.2366, 0.9702], ["Si", 0.6675, 0.1457, 0.3029], ["O", 0.4142, 0.8359, 0.0793], ["O", 0.9861, 0.1338, 0.3971], ["O", 0.4671, 0.1435, 0.8314], ["N", 0.5789, 0.2458, 0.3553], ["O", 0.9385, 0.1991, 0.1854], ["O", 0.0492, 0.1513, 0.7723], ["O", 0.3288, 0.5108, 0.1463], ["Si", 0.2538, 0.8568, 0.7498], ["O", 0.5326, 0.8074, 0.902], ["Si", 0.7686, 0.4951, 0.6115], ["Si", 0.3438, 0.1938, 0.8038], ["Si", 0.2147, 0.662, 0.6011], ["O", 0.7433, 0.3524, 0.5895], ["N", 0.4526, 0.425, 0.967], ["O", 0.2778, 0.4637, 0.4494], ["O", 0.8329, 0.9572, 0.8169], ["O", 0.4129, 0.9221, 0.29], ["O", 0.6109, 0.0189, 0.3227], ["Ca", 0.214, 0.7712, 0.3493], ["O", 0.0293, 0.7204, 0.1049], ["O", 0.4683, 0.5397, 0.7724], ["O", 0.244, 0.1397, 0.8813], ["N", 0.175, 0.9806, 0.7403], ["O", 0.0828, 0.3803, 0.4187], ["O", 0.4531, 0.0678, 0.4583], ["Si", 0.8076, 0.4827, 0.1929], ["O", 0.9047, 0.9758, 0.2665], ["N", 0.3447, 0.9099, 0.643], ["N", 0.9339, 0.7845, 0.7284], ["Si", 0.8219, 0.818, 0.8068], ["Ca", 0.876, 0.3735, 0.4164], ["O", 0.1367, 0.5868, 0.3221], ["N", 0.5236, 0.8511, 0.4804], ["Ca", 0.6298, 0.6438, 0.8189], ["O", 0.8516, 0.1582, 0.5891], ["O", 0.0664, 0.7279, 0.899], ["N", 0.7934, 0.1526, 0.3675], ["O", 0.5148, 0.582, 0.1301], ["Si", 0.4086, 0.7864, 0.9536], ["Si", 0.5843, 0.2216, 0.8274], ["Ca", 0.8289, 0.4186, 0.8935], ["O", 0.3833, 0.6463, 0.9642], ["Si", 0.5018, 0.9571, 0.3879], ["Ca", 0.1684, 0.2036, 0.3752], ["Ca", 0.2502, 0.3241, 0.6144], ["Ca", 0.7185, 0.7849, 0.5464], ["N", 0.7914, 0.6227, 0.1492], ["N", 0.7039, 0.4347, 0.2788], ["N", 0.7979, 0.7651, 0.942], ["Si", 0.1345, 0.0668, 0.846], ["Ca", 0.6421, 0.8287, 0.0531], ["O", 0.4686, 0.7112, 0.6485], ["N", 0.872, 0.9498, 0.497], ["Si", 0.0422, 0.7118, 0.7683], ["N", 0.3328, 0.3388, 0.792], ["N", 0.1706, 0.7453, 0.7066], ["O", 0.708, 0.8021, 0.7327], ["O", 0.9233, 0.5731, 0.9763], ["O", 0.8708, 0.287, 0.7524], ["Ca", 0.1328, 0.4589, 0.182], ["Si", 0.4109, 0.8086, 0.5594], ["O", 0.1333, 0.5385, 0.0129], ["O", 0.5589, 0.3512, 0.7853], ["O", 0.2323, 0.3027, 0.2114], ["Si", 0.6866, 0.138, 0.0308], ["O", 0.207, 0.0898, 0.5231], ["O", 0.6626, 0.0112, 0.9973], ["Si", 0.576, 0.3778, 0.2779], ["Si", 0.9085, 0.8786, 0.3806], ["Si", 0.0062, 0.2845, 0.7757], ["O", 0.3132, 0.8355, 0.8696], ["N", 0.0772, 0.3676, 0.6792], ["O", 0.3663, 0.1795, 0.3024], ["O", 0.8301, 0.3818, 0.0983], ["N", 0.3727, 0.6973, 0.2683], ["N", 0.6781, 0.1649, 0.7455]]}, "run_times": ["r²SCAN and HSE06 on the channel's crystal in our DFT code (4 atoms): 11 s on 16 vCPUs (Intel Xeon).", "melt, quench and vibrations of the glass with PET-MAD, 6 runs (124 atoms): 1,446 to 1,558 s each on 4 vCPUs (Intel Xeon).", "r²SCAN relaxation of the glass in our DFT code, 6 runs (124 atoms): 259 to 602 s each on 16 vCPUs (Intel Xeon).", "levels of the glass in our DFT code, once with HSE06 and twice with dielectric-dependent PBE0, 6 runs (124 atoms): 374 to 1,084 s each on 16 vCPUs (Intel Xeon).", "melt and quench of the insulator on the channel with PET-MAD, 10 runs (300 atoms): 548 to 1,594 s each on 16 vCPUs (AMD EPYC, Intel Xeon).", "r²SCAN relaxation of the stack in our DFT code, 10 runs (390 atoms): 411 to 1,501 s each on 16 vCPUs (Intel Xeon)."]}